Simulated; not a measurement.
{"formula": "Ag2PO3F", "space_group": "C2/c", "property": "point defect", "of": {"defect": "interstitial Ag"}, "method": {"name": "HSE06 supercell at one k-point, with the atoms held where r²SCAN left them after a search in PBEsol, and corrected for its size", "program": "VASP 6.6.1, with our DFT code for the band gap and the permittivities, and pydefect 0.10.1 for the correction"}, "notes": ["Charges from +3 to −1 were calculated, in a supercell of 112 atoms whose images lie 10.8 Å apart. There, at one mean-value k-point, away from Γ, VASP relaxed ten defect structures with PBEsol, and then, with r²SCAN, the best at each charge that the defect held. A relaxation stops, often at its first step in the second functional, once it is predicted to gain under 4 meV more in the first or 8 meV in the second, and that gain is counted. One that runs out of steps may have up to 50 meV left. The size correction (after Kumagai and Oba) uses a static permittivity of 7.5 to 9.1 by axis.", "Where Ag has a partly filled d or f shell, its levels are less sure, since its structures and spins come from semilocal functionals, and a hybrid too can misplace such a shell.", "Only its likeliest places were calculated, so a lower one may have been missed. Only the nearest neighbours are listed, so longer bonds may be left out.", "The remaining notes are on the crystal's structure and ground state.", "r²SCAN puts Cu's and Ag's filled d levels too high, so such a compound's gap is typically 0.8 to 1.5 eV too narrow, and can close."], "caution": "Some of these results are doubtful; see the notes after them.", "structure": {"cell": {"a": 9.35, "b": 5.446, "c": 14.825, "beta": 84.83}, "sites": [["Ag", "4a", 0, 0, 0], ["Ag", "4e", 0, 0.0336, 0.25], ["Ag", "8f", 0.1255, 0.4466, 0.6768], ["P", "8f", 0.1947, 0.4506, 0.883], ["O", "8f", 0.0802, 0.2547, 0.8751], ["O", "8f", 0.1539, 0.1491, 0.1146], ["O", "8f", 0.1839, 0.3364, 0.3176], ["F", "8f", 0.1571, 0.4339, 0.4805]], "relaxed_in": "r²SCAN", "starting_structure": "a measured one from the Crystallography Open Database"}, "values": {"host_band_gap_eV": 2.67, "stable_charges": null, "transition_levels": [{"charges": "+1/-1", "above_valence_band_eV": null, "below_conduction_band_eV": null}]}, "ground_state": {"method": "r²SCAN", "program": "our DFT code", "energy_above_hull_meV_per_atom": 4, "magnetic_order": "none"}, "notes_on_the_results": {"notes": ["VASP then ran HSE06 on two of the defect's structures and on the perfect cell, with the atoms held. Those are the states that were stable in r²SCAN or might become so, with any other spin that lay lowest in PBEsol but that neither of the two could hold, and the hybrid hasn't tested any other charge. The valence-band top is the perfect cell's highest level, moved by r²SCAN's step from its k-point to the true top, and the gap of 2.7 eV is HSE06's by our DFT code.", "As the Fermi level rises through the gap, the defect's charge seems to go from +1 to −1. (+1/−1) isn't settled: at a charge of 0, the search for a trapped electron found only one that has at most a quarter of its orbital on any one atom, and whose depth this method can't give. Whatever that state's energy, the charges +1 and −1 cross 2.20 eV above the valence-band top and 0.47 eV below the conduction-band bottom, so the donor level is at least that deep. The charge of −1 may not be stable at all, since the state at a charge of 0 may lie lower.", "Counting from the valence-band top, the study from r²SCAN's energies, in the same gap, has (+1/−1) unsettled at 2.04 eV.", "At a charge of +1, it has 3 O at 2.09 to 2.49 Å, and one Ag atom has moved 0.8 Å away from it. At a charge of −1, it has 3 O at 2.32 to 2.51 Å and 2 Ag at 2.61 to 2.76 Å, and one Ag atom has moved 1.4 Å away from it.", "HSE06 often makes so wide a gap too narrow, by a few tenths of an eV or, in the widest, by over 2 eV, so levels may lie further from one edge or both than is given, and one just inside the true gap may be missed."], "on_the_method": {"known_error": "This sort of defect wasn't checked systematically, but donors' levels deeper than 0.1 eV were 0.3 eV from measured ones on average, and anion vacancies' 0.5 eV."}}, "run_times": {"this_property": ["Our DFT code, r²SCAN single point (28 atoms, 24 k-points): 15 s on 4 vCPUs (AMD EPYC).", "Our DFT code, HSE06 single point with band energies (28 atoms, 42 k-points, bands at 2 k-points): 7.6 min on 16 vCPUs (AMD EPYC).", "Our DFT code, r²SCAN single point with band energies (28 atoms, 54 k-points, bands at 4 k-points): 11 s on 16 vCPUs (AMD EPYC).", "Our DFT code, r²SCAN DFPT Γ-point phonons, permittivity and Born charges with their ground state (28 atoms, 72 k-points, further k-points of its own for the field's response): 6.0 min on 16 vCPUs (AMD EPYC).", "pydefect, finite-size charge corrections, 18 runs: 2 to 6 s each on 4 vCPUs (AMD EPYC), summing to 49 s.", "Its runs, timed or not, include those on the perfect crystal, and the semilocal search for the defect's structures."]}}